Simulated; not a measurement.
{"formula": "Tl2VSe2F", "space_group": "P2_1/m", "property": "band gap", "method": {"name": "HSE06, without phonons or spin–orbit coupling, but for the values that name the coupling", "program": "dft", "known_error": "In our tests on 44 magnetic insulators of 3d metals, HSE06 missed the measured gap, mostly an edge of absorption, by 0.7 eV on average, and was usually too wide."}, "notes": ["The least direct gap is taken within one spin.", "HSE06 can hold up moments and open a false gap in a compound that is really a metal, as many with one d electron or a mixed valence are.", "That is with the moments along c, and is only an estimate, since a magnet's band edges may be other states in the two methods.", "Coordinates of k are in the reciprocal axes of the conventional cell.", "The remaining notes are on the crystal's structure and ground state.", "r²SCAN can choose the wrong magnetic order, or give one to a crystal that really has none."], "caution": "Some of these results are doubtful; see the notes after them.", "values": {"band_gap_eV": 1.24, "gap_type": "indirect", "valence_top_at": "Γ", "conduction_bottom_at": "zone-boundary point k = (0.5, 0.5, 0)", "least_direct_gap_eV": 1.35, "least_direct_gap_at": "Γ", "band_gap_with_spin_orbit_eV": 1.21}, "structure": {"cell": {"a": 6.348, "b": 3.846, "c": 11.4, "beta": 96.71}, "sites": [["Tl", "2e", 0.084, 0.25, 0.3122], ["Tl", "2e", 0.3501, 0.25, 0.6212], ["V", "2e", 0.7172, 0.25, 0.998], ["Se", "2e", 0.0638, 0.25, 0.8904], ["Se", "2e", 0.4442, 0.25, 0.1389], ["F", "2e", 0.6873, 0.25, 0.5402]], "relaxed_in": "r²SCAN", "starting_structure": "a calculated one, made by putting other elements into a structure from the Materials Project or the Crystallography Open Database and relaxing it with the learned potential PET-OMat"}, "ground_state": {"method": "r²SCAN", "program": "dft", "energy_above_hull_meV_per_atom": 110, "band_gap_eV": 0.39, "band_gap_with_spin_orbit_eV": 0.36, "magnetic_order": "ferromagnetic", "kind_of_order_is_decided_in_this_method": false}, "notes_on_the_results": {"notes": ["Both edges belong to the majority spin.", "HSE06's state is the lower of two that were found with the d or f orbitals filled differently, by 12 meV per atom.", "The gap with spin–orbit coupling is HSE06's, less the 0.03 eV that the coupling takes from the gap in r²SCAN on this structure.", "The coupling changes the ground state's gap by at most a third, and on average narrows its direct gaps by under a third of the least one, so the bands are taken not to be inverted by it.", "The remaining notes are on the crystal's structure and ground state.", "The crystal's relaxation began in space group P-3m1 with 6 atoms in the primitive cell, and didn't keep that symmetry.", "The magnetic order is undecided, since an order that lay near or below parallel spins in rougher runs has no final run on this structure."]}, "run_times": {"this_property": ["HSE06 single point with band energies, 2 runs (12 atoms, 30 k-points, bands at 12 k-points, spin-polarised): 76 to 77 s each on 16 vCPUs.", "PBEsol+U single point (12 atoms, 12 k-points, spin-polarised): 49 s on 4 vCPUs (AMD EPYC).", "PBEsol+U search for the lowest filling of the orbitals (12 atoms, 12 k-points, spin-polarised, light settings): 3.0 min on 4 vCPUs (AMD EPYC).", "PBEsol+U single point, 7 runs (12 atoms, 12 k-points, spin-polarised): 7 to 12 s each on 4 vCPUs (AMD EPYC), summing to 66 s.", "Together these used 60 vCPU-minutes."]}}